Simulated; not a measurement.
{"formula": "KCoF3", "space_group": "Pm-3m", "property": "relaxed structure and ground state", "method": {"name": "PBE0", "program": "dft", "in_general": "The crystal is relaxed with density functional theory in a plane-wave PAW code, using PBE0, a hybrid functional with a quarter of exact exchange, with spin. DFT starts from a learned potential's guess (PET-MAD or PET-OMat) where that lies near the starting structure, and from the starting structure too where the guess goes far. A few collinear magnetic orders are tried wherever a moment survives, and the relaxation keeps the starting symmetry unless such an order lowers it. All this is at 0 K, for perfectly ordered crystals, without zero-point energy, spin–orbit coupling, a Hubbard U or long-range dispersion forces. Here r²SCAN relaxes each crystal first and searches its magnetic orders. PBE0 then relaxes it again on a coarser k-mesh, and its energy is corrected to the usual mesh by the change that r²SCAN shows between the two. In HSE06, where we tested it, that leaves an error of about 2 meV per atom in an insulator, and up to 20 in a metal. Where both functionals give a crystal no moments and a gap of over 0.15 eV, and r²SCAN shows that the coarser mesh displaces its structure, that is corrected in the same way.", "caveats": ["The hcp Co that was compared keeps the crystal's symmetry. In our tests in HSE06, a state of its d orbitals with lower symmetry lay up to 0.11 eV per atom below that, though still above fcc Co."]}, "notes": ["The hcp Co that was compared keeps the crystal's symmetry. In our tests in HSE06, a state of its d orbitals with lower symmetry lay up to 0.11 eV per atom below that, though still above fcc Co."], "caution": "Some of these results are doubtful; see the notes after them.", "values": {"volume_Å3_per_atom": 13.61, "density_g_per_cm3": 3.78, "formation_energy_eV_per_atom": -2.727, "band_gap_eV": 5.9, "least_direct_gap_eV": 5.94, "magnetic_order": "antiferromagnetic", "net_spin_moment_μB_per_formula_unit": 0.0, "largest_atomic_spin_moment_μB": 2.65}, "structure": {"cell": {"a": 4.083}, "sites": [["K", "1a", 0, 0, 0], ["Co", "1b", 0.5, 0.5, 0.5], ["F", "3c", 0, 0.5, 0.5]], "relaxed_in": "PBE0", "starting_structure": "a measured one from the Crystallography Open Database", "before_relaxation": {"space_group": "Pm-3m", "cell": {"a": 4.071}, "sites": [["K", "1a", 0, 0, 0], ["Co", "1b", 0.5, 0.5, 0.5], ["F", "3c", 0, 0.5, 0.5]]}}, "measured": ["Measured at an unlisted temperature: a = 4.071 Å (Knox, Acta Crystallographica 14, 583, 1961; COD 2310428). The relaxed volume is 0.9% larger."], "notes_on_the_results": {"notes": ["Relaxed KCoF₃: space group Pm-3m, 5 atoms in the primitive cell, 13.61 Å³ per atom, 3.78 g/cm³", "Neighbours: K has 12 F at 2.89 Å [KF₁₂ cuboctahedron]. Co has 6 F at 2.04 Å [CoF₆ octahedron]. F has 2 Co at 2.04 Å (180° apart) and 4 K at 2.89 Å. The shortest K–Co distance is 3.54 Å.", "Formation energy: −2.727 eV per atom, from bcc K (space group Im-3m), ferromagnetic fcc Co (space group Fm-3m; PBE0 puts this form 130 meV per atom lower than hcp Co) and F₂ molecules.", "Magnetism: antiferromagnetic, with no net moment. Spins are opposed in all of the Co–Co pairs at 4.08 Å and in none at 5.77 Å. The spins form alternating (111) layers, 2.4 Å apart. The pairs that F bridges at over 140° are Co–F–Co at 4.08 Å (180°), all opposed. The moments within atomic spheres, whose radii are about 0.4 of each atom's shortest bond and so grow with it, are Co ±2.65 μB. This order is the lowest that a search in r²SCAN found from 17 collinear starts. When r²SCAN's parallel spins are started again from other bonds or larger moments, they lead to a lower state than before, on which PBE0 wasn't run. So a lower state may have been missed, and no energy between orders is given.", "PBE0 began from r²SCAN's result, and ran on a coarser k-mesh. r²SCAN makes this crystal a metal, unlike PBE0, so it can't correct the energy for that mesh, which may leave it off by a few meV per atom.", "r²SCAN had relaxed the crystal to 13.30 Å³ per atom.", "Band gap (PBE0): 5.90 eV, indirect. The least direct gap is 5.94 eV. That is in the zone of the magnetic cell, which is twice as large as the crystal's primitive cell and folds its bands. That is from a start with the d or f orbitals filled another way, which ends 276 meV per atom below the usual start, with no atom moved. On this structure r²SCAN has no gap."], "on_the_method": {"caveats": ["This order is the lowest that a search in r²SCAN found from 17 collinear starts. When r²SCAN's parallel spins are started again from other bonds or larger moments, they lead to a lower state than before, on which PBE0 wasn't run. So a lower state may have been missed, and no energy between orders is given."]}}, "run_times": {"this_calculation": ["r²SCAN single point, 33 runs: from 1 s (5 atoms, 7×7×7 k-mesh, light settings) to 68 s (10 atoms, 648 k-points, spin-polarised) on 4 vCPUs (AMD EPYC), summing to 6.0 min.", "r²SCAN single point, 2 runs (spin-polarised): 14 s (10 atoms, 9×9×9 k-mesh) and 18 s (5 atoms, 1,296 k-points) on 16 vCPUs (AMD EPYC).", "r²SCAN relaxation, 3 runs (spin-polarised): from 21 s (5 atoms, 9×9×9 k-mesh, 5 steps) to 34 s (10 atoms, 4×4×4 k-mesh, 7 steps) on 4 vCPUs (AMD EPYC), summing to 88 s.", "r²SCAN relaxation, 6 runs (spin-polarised): from 19 s (5 atoms, 1,296 k-points, 4 steps) to 89 s (10 atoms, 4×4×4 k-mesh, 11 steps) on 16 vCPUs, summing to 4.2 min.", "PBE0 single point, 6 runs (spin-polarised): from 19 s (5 atoms, 128 k-points) to 1.8 min (10 atoms, 5×5×5 k-mesh) on 16 vCPUs, summing to 5.9 min.", "PBEsol+U single point, 12 runs (spin-polarised): from 2 s (10 atoms, 25 k-points) to 4 s (10 atoms, 16 k-points) on 4 vCPUs (AMD EPYC), summing to 32 s.", "PBEsol+U search for the lowest filling of the orbitals, 3 runs (spin-polarised, light settings): from 6 s (10 atoms, 25 k-points) to 28 s (10 atoms, 16 k-points) on 4 vCPUs (AMD EPYC), summing to 43 s.", "PBE0 relaxation, 2 runs (spin-polarised): 2.8 min (5 atoms, 128 k-points, 5 steps) and 3.0 min (10 atoms, 4×4×4 k-mesh, 4 steps) on 16 vCPUs (AMD EPYC).", "r²SCAN single point with band energies (10 atoms, 9×9×9 k-mesh, bands at 189 k-points, spin-polarised): 14 s on 16 vCPUs (AMD EPYC).", "PBE0 single point with band energies (10 atoms, 5×5×5 k-mesh, bands at 7 k-points, spin-polarised): 3.5 min on 16 vCPUs (AMD EPYC).", "Together these used 5.9 vCPU-hours."]}}